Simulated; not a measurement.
{"formula": "Ca3LaSb3", "space_group": "P2_13", "property": "spin–orbit splittings at the band edges", "method": {"name": "r²SCAN with spin–orbit coupling", "program": "dft", "known_error": "In our tests on 11 semiconductors with no atom heavier than tellurium, r²SCAN's split-off energies were typically 5% under the measured ones (in Carrier and Wei, arXiv:cond-mat/0403409), while its gaps are usually too narrow, and its spin splittings have had only one test against measurement (Sakano et al., arXiv:1205.3005)."}, "notes": ["The bands, and so the gap, were made self-consistent with spin–orbit coupling, with no atom moved.", "Coordinates of k are in the reciprocal axes of the conventional cell.", "The remaining notes are on the crystal's structure and ground state.", "Without spin–orbit coupling, a narrow gap in r²SCAN+rVV10 of a compound of Sb, Te, Hg or Tl can be too wide as well as too narrow.", "With spin–orbit coupling a gap in r²SCAN+rVV10 is usually too narrow, so it needn't be nearer the real one than the gap without."], "caution": "The crystal's structure or ground state is in some doubt; see the notes after the results.", "structure": {"cell": {"a": 9.532}, "sites": [["Ca", "4a", 0.0711, 0.0711, 0.0711], ["Ca", "4a", 0.5744, 0.5744, 0.5744], ["Ca", "4a", 0.8204, 0.8204, 0.8204], ["La", "4a", 0.3194, 0.3194, 0.3194], ["Sb", "12b", 0.0019, 0.7498, 0.1233]], "relaxed_in": "r²SCAN+rVV10", "starting_structure": "a calculated one from the Alexandria database"}, "values": {"r²SCAN_gap_without_the_coupling_eV": 1.07, "r²SCAN_gap_with_the_coupling_eV": 0.89, "valence_top_at": "Γ", "conduction_bottom_at": "near k = (0.25, 0, 0.17)", "valence_split_off_energy_eV": 0.52, "valence_spin_splitting_meV": 0, "conduction_spin_splitting_meV": 16}, "ground_state": {"method": "r²SCAN+rVV10", "program": "dft", "energy_above_hull_meV_per_atom": 0, "magnetic_order": "none"}, "notes_on_the_results": {"notes": ["Without the coupling, the valence edge at Γ is a threefold level. With it, the edge there is fourfold, counting spins, and a twofold level lies 525 meV lower, which is the split-off energy.", "Without the coupling, the conduction edge isn't a threefold level that lies clear of the other bands, so it gets no split-off energy.", "Spins at the valence edge: the band's two branches lie within 1 meV of each other. At Γ the level is fourfold, or nearly, so no one linear coefficient describes it.", "Spins at the conduction edge: the band's two branches lie 16 meV apart. The edge lies 0.198 Å⁻¹ from Γ, where time reversal makes them meet, and 23 meV lower than the band there. That is more than the splitting, so the edge has been moved by something else, and no linear coefficient describes it.", "The remaining notes are on the crystal's structure and ground state.", "An estimate puts this formula's other structure higher. It rests on a stored DFT result in the DFT code's r²SCAN+rVV10.", "The ground state's band edges weren't searched for again with spin–orbit coupling, so its gap with that may be too wide."]}, "run_times": {"this_property": ["r²SCAN single point, 2 runs (28 atoms): 42 s (3×3×3 k-mesh) and 48 s (54 k-points) on 4 vCPUs (AMD EPYC).", "r²SCAN single point with band energies, 2 runs (28 atoms, 3×3×3 k-mesh): 20 s (bands at 9 k-points) and 32 s (bands at 19 k-points) on 16 vCPUs (AMD EPYC).", "r²SCAN+SOC single point with band energies (28 atoms, 3×3×3 k-mesh, with a search for the band edges over many further k-points): 3.6 min on 16 vCPUs (AMD EPYC).", "Together these used 78 vCPU-minutes."]}}